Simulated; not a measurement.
{"material": "amorphous La₇₅Hf₂₅ oxide", "nominal_atomic_percent": {"Hf": 9.52, "La": 28.57, "O": 61.9}, "how_its_cells_were_made": "The learned potential PET-MAD-S 1.6 cooled 6 melts of about 98 atoms (starting temperature 4300 to 4500 K) at 94 to 290 K/ps, with its pressure corrected to DFT's, to 45% of their starting temperature, and then to 300 K in a few ps. VASP, in r²SCAN+rVV10 without spin, then relaxed each glass's atoms and volume at 0 K. Springs kept the hot anions from pairing. So fast a quench leaves more disorder than a real glass has, and the composition may really crystallise or unmix.", "cell": "Number 1 of 6. One cell's values scatter about the glass's.", "atoms_in_the_cell": {"Hf": 9, "La": 28, "O": 60}, "structure": {"method": "A learned potential's quench, last relaxed in r²SCAN+rVV10 by our DFT code.", "cubic_cell_side_angstrom": 11.553, "positions_angstrom": {"Hf": [[3.17, 3.96, 11.25], [0.0, 9.72, 7.6], [6.35, 3.71, 0.45], [9.25, 11.11, 2.04], [9.36, 2.81, 0.76], [0.4, 6.57, 6.92], [8.1, 3.26, 9.25], [5.39, 1.34, 9.49], [7.75, 1.96, 3.89]], "La": [[3.18, 10.23, 3.37], [9.12, 7.51, 1.64], [9.78, 3.47, 6.41], [2.43, 3.57, 7.84], [0.09, 4.85, 3.43], [8.34, 6.88, 6.25], [6.69, 9.25, 3.79], [11.37, 1.42, 9.44], [8.33, 11.33, 10.38], [2.77, 10.76, 9.63], [2.97, 6.87, 1.81], [5.61, 8.88, 0.07], [6.06, 9.16, 8.03], [4.3, 0.23, 6.35], [0.96, 1.49, 1.53], [9.4, 8.13, 9.6], [3.83, 6.73, 5.34], [0.51, 9.43, 0.39], [5.97, 3.66, 6.19], [11.5, 5.06, 10.85], [0.48, 0.99, 5.54], [2.62, 7.21, 9.56], [8.46, 11.43, 6.5], [5.92, 5.75, 8.93], [3.3, 3.12, 3.64], [11.34, 9.01, 4.05], [5.4, 0.64, 1.37], [6.46, 5.61, 3.01]], "O": [[0.91, 8.97, 9.33], [9.9, 10.39, 8.67], [2.93, 8.63, 11.42], [4.9, 7.68, 9.59], [5.02, 11.29, 10.72], [10.79, 5.51, 5.71], [0.28, 2.66, 7.34], [10.09, 1.02, 0.06], [7.4, 2.09, 10.97], [6.49, 1.47, 5.46], [9.43, 1.6, 5.2], [4.76, 2.55, 11.17], [0.97, 11.46, 7.95], [10.86, 6.96, 3.04], [10.35, 7.84, 7.43], [9.23, 9.37, 3.08], [2.22, 5.55, 3.62], [4.84, 4.97, 0.83], [6.26, 2.63, 2.39], [5.74, 6.24, 6.6], [0.48, 5.89, 8.77], [8.07, 4.3, 1.41], [7.66, 7.26, 8.41], [6.86, 7.52, 1.38], [0.95, 2.64, 3.91], [11.37, 11.06, 2.49], [6.54, 0.08, 8.32], [3.69, 2.66, 6.04], [7.22, 4.7, 10.49], [2.26, 5.75, 6.77], [7.35, 9.3, 10.09], [2.14, 5.77, 11.43], [1.57, 3.09, 10.24], [3.69, 4.85, 9.39], [7.51, 11.08, 0.95], [10.61, 7.11, 11.36], [3.88, 9.9, 7.88], [6.14, 2.99, 8.55], [7.59, 9.25, 6.16], [10.72, 10.55, 5.89], [7.84, 3.88, 4.71], [1.05, 8.37, 6.22], [11.03, 3.67, 1.33], [7.77, 7.07, 4.04], [9.19, 1.69, 2.42], [1.16, 0.02, 11.18], [4.65, 7.38, 3.29], [4.85, 4.72, 4.42], [1.59, 8.69, 2.5], [3.69, 1.28, 8.6], [2.37, 11.49, 5.12], [5.07, 10.06, 2.09], [9.75, 9.73, 0.4], [2.4, 3.42, 1.44], [3.23, 0.86, 2.41], [8.18, 4.53, 7.69], [7.75, 11.47, 3.63], [4.82, 9.9, 5.04], [9.1, 1.76, 8.28], [9.84, 3.46, 10.33]]}}, "density": {"method": "The volume that VASP's r²SCAN+rVV10 gave after the learned potential's quench.", "known_error": "It was 4% from the measured density (root mean square) in 45 oxide glasses and dense films.", "g_per_cm3": 6.95}, "thermal_conductivity": {"method": "Calculated by the harmonic theory of Allen and Feldman, in r²SCAN+rVV10 without spin, by our plane-wave PAW DFT code. That relaxed the cell's atoms again at its volume, to 0.003 eV/Å, and found its force constants by perturbation theory, at 500 eV and Γ. They were interpolated to 4×4×4 wavevectors, with the long-ranged forces of the Born charges. A mode's diffusivity sums its couplings to the others by the heat flux, and we gave that sum's delta function a Gaussian's standard deviation of 0.86 meV, which is four spacings of the lower half of the modes. The modes have Bose–Einstein statistics, and the structure is frozen at every temperature. Anharmonicity, the long free paths of sound waves, any electrons' heat and a film's interfaces are left out.", "known_error": "It usually reads low, and it failed its check on films. For about 55 bulk oxide glasses at room temperature, it gave a median 0.8 of the measured value, and 0.65 to 1.1 for eight in ten. About a quarter of those were measured as diffusivities, which we multiplied by our own heat capacities. For 19 oxide and nitride films the median was 0.8 too, but that range was 0.5 to 1.6, and it predicted the changes between one laboratory's films no better than assuming none. In–Zn and In–Ga–Zn oxides read 0.45 to 0.75, and no oxide of Hf or Zr could be checked. Other temperatures are nearly unchecked, and the cold values can be much lower still, as Si₃N₄'s was at 100 K.", "cautions": ["Some of these results are doubtful; see the notes after them."], "at_300_k_w_per_m_k": 0.758, "along_x_y_and_z_at_300_k_w_per_m_k": [0.748, 0.74, 0.787], "by_temperature_w_per_m_k": {"100 K": 0.447, "150 K": 0.578, "200 K": 0.664, "250 K": 0.72, "300 K": 0.758, "400 K": 0.802, "500 K": 0.826, "600 K": 0.839}, "notes_on_the_results": {"cautions": ["In this cell, the Bragg reflections are near or over our limit for a glass, so there may be some crystalline order.", "In this cell, some interpolated modes away from Γ are imaginary, and are left out."]}}, "dielectric_response": {"method": "Perturbation theory in r²SCAN+rVV10 by our DFT code, on a shifted 2×2×2 mesh, with the ions' part from the harmonic modes at Γ. One soft mode can dominate that part in a cell.", "known_error": "These weren't themselves checked against measurements. In 356 oxide cells both constants were a median 2% above those of a method in VASP, whose static constant erred by about 25% against measured oxides. That one was 1.6 to 1.8 times too high for five of nine films with much La or Zr, and only 0.4 to 0.6 of the four highest measured constants, those of Nb₂O₅, SrTa₂O₆, LaLuO₃ and a bismuth borate.", "electronic_dielectric_constant": 4.28, "static_dielectric_constant": 26.9, "mean_born_charges_e": {"Hf": 4.74, "La": 4.11, "O": -2.63}}, "notes_on_the_results": {"remarks": ["1 of the 6 melts showed Bragg peaks at first, and ended amorphous only when cooled again, faster."]}, "run_times": ["r²SCAN+rVV10 relaxation, perturbation theory with a field and Allen–Feldman sums in our DFT code (97 atoms): 724 s on 16 vCPUs (AMD EPYC)."]}